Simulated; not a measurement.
{"title": "On CuCl₂(001), one Cu atom takes 1 OiPr in exchange for the surface's halide", "sort": "ligand exchange", "process": "A model of a step in thermal atomic layer etching. Materials and reagents are varied systematically, so this pair needn't be a known or workable etch.", "surface": "CuCl₂(001). The reacting atom is one of the top Cu atoms, chosen for its low coordination. It starts with 4 Cl as neighbours, of which no Cl is terminal.", "notation": "Each energy is that of its equation's right side less the left, so it's negative where energy is released. What isn't in square brackets is a gas. OiPr is isopropoxide.", "series": [{"series": "On chlorides, heavier halides and chlorinated surfaces, a metal atom takes 1 OiPr in exchange for the surface's halide", "what_changes": "the surface", "here": "CuCl₂(001)"}, {"series": "On CuCl₂(001), one Cu atom takes 1 of an anionic ligand in exchange for the surface's halide", "what_changes": "the ligand", "here": "OiPr"}, {"series": "On CuCl₂(001), one Cu atom takes one OiPr after another", "what_changes": "their number", "here": 1}], "method": {"slab": "The slab was cut from the crystal, at r²SCAN+rVV10's lattice, as a stoichiometric and nonpolar one whose ending the learned potential PET-MAD chose. Both its sides were relaxed in r²SCAN+rVV10 before its lowest atoms were held. Its ions start in high spin, all parallel. The searches for lower electronic states keep that order, and no Hubbard U is used. For this record DFT relaxed all but the 30 held atoms of the slab's 90 (Cu₃₀Cl₆₀), in a periodic cell of 13.04 by 13.04 Å at 101° (1.67 nm²) that is 27.5 Å high.", "dft": "Plane-wave PAW DFT in our DFT code, with a cutoff of 570 eV (around which the plane waves fade out), the Γ point alone, Gaussian smearing of 0.02 eV and a dipole correction. Each gas is one molecule in a box, at the same cutoff. Structures were converged on r²SCAN+rVV10's own forces, to 0.03 eV/Å unless a doubt says otherwise, by our optimiser, in which a learned potential only chooses the next point. Each energy is then a single point with a search for lower electronic states, magnetic ones included. The values in HSE06-D3(BJ), rev-vdW-DF2 and RPBE are such single points on r²SCAN+rVV10's structures, and not those methods' own minima or saddles. RPBE has no dispersion term, so can put a state that dispersion binds, as it does a large adsorbed molecule, far too high.", "search": "Each changed surface was searched with the potential PET-MAD-S 1.6, learned from r²SCAN without spin, with D3(BJ) added, in 144 to 480 relaxations from random starts, short hot dynamics, ligands placed anew and hops of anions. The lowest forms were then annealed and ranked again by a second learned potential, for further starts. Only forms in which every ligand is whole and bonded to the reacting atom, and no other metal atom has moved by over 1.6 Å, were counted. Those counts include a deeper search, from new starts and with more moves of anions, for the surface without its Cu atom and 2 Cl. The vacancy was also searched without the limit on moves, which gained 0.1 eV at most. Molecules' shapes and spins were searched with the learned potential OrbMol-v2. DFT relaxed the lowest one or few of each, and its own lowest is given. A lower form may exist.", "crystal": "The bulk crystal is CuCl₂ in the space group C2/m, relaxed in r²SCAN+rVV10, with a 7×7×4 mesh of k-points. It starts as a ferromagnet, and its largest moment in μB ends at 0.7 in HSE06-D3(BJ), 0.5 in RPBE, 0.5 in rev-vdW-DF2 and 0.6 in r²SCAN+rVV10."}, "known_errors": ["This sort missed our check against the temperatures at which chlorosilanes and TiCl₄ begin to etch fluoride powders, which tests only an order. Over 17 cases, the energy of an atom's whole removal from one flat face in r²SCAN+rVV10 put 28 of 38 like pairs (74%) in the measured order, where the mark was 75% and chance gives 50%. Those cases rest on seven slabs, and no other ligand or sort of surface was tested.", "A search with twice the effort and another seed led DFT to a form of one of the changed surfaces over 0.1 eV lower in 11 of 46 repeated cases (by up to 1.33 eV). Those repeats were made without any deeper search. On halides, slabs with 1.5 to 2.1 times the atoms changed 12 cases' energies by 0.076 eV on average (2.1% of their mean size), and by at most 0.22. VASP, on the same structures and where it found the same total moments, changed 26 cases' energies by 0.035 eV on average (1.3% of their mean size), and by at most 0.18. A finer k-mesh changed 24 cases' energies by 0.007 eV on average (0.2% of their mean size), and by at most 0.08.", "With two or more ligands on the atom, one search alone can miss a far lower form. ", "Molecules and crystals passed our check of the changes between like cases, against measured or tabulated enthalpies, which include the vibrations that these energies lack. r²SCAN+rVV10's mean errors, with their shares of the enthalpies' mean size, were 0.17 eV (5%) for 19 sublimations of halides, 0.10 eV (9%) for 13 gaseous dimers and adducts, 0.31 eV (33%) for 9 gas reactions that each exchange two to four F for Cl (half of it from InF₃ alone) and 0.33 eV (35%) for 4 reactions that form gaseous acetylacetonates. In the first two groups its values mostly lie above the enthalpies. On r²SCAN+rVV10's structures the four shares were 4, 8, 50 and 52% in HSE06-D3(BJ); 11, 10, 39 and 46% in rev-vdW-DF2; 43, 42, 41 and 53% in RPBE; 4, 5, 35 and 24% in ωB97M-V.", "Energies are electronic ones, extrapolated to no smearing, with no zero-point, thermal or entropy terms and no spin–orbit coupling. They hold for this slab and coverage, and the slab's size wasn't varied for this case.", "These are differences between minima. No barrier was calculated, nor any decomposition of the ligands, and each gas is the one written molecule, though some would condense or form larger ones."], "values": [{"quantity": "energy to take up the last ligand from its acid", "definition": "[the starting surface] + iPrOH → [the surface with 1 OiPr on its Cu atom and 1 Cl fewer] + HCl", "eV": {"r²SCAN+rVV10": 0.62, "HSE06-D3(BJ)": 0.68, "rev-vdW-DF2": 0.59, "RPBE": 1.13}, "agreement": "The 3 methods with dispersion agree on the sign, and span 0.09 eV, or 15% of r²SCAN+rVV10's value. RPBE, without dispersion, has the same sign as r²SCAN+rVV10."}, {"quantity": "energy for the atom to leave with its ligands", "definition": "[the surface with 1 OiPr on its Cu atom and 1 Cl fewer] → [the surface without its Cu atom and 2 Cl] + CuCl(OiPr)", "eV": {"r²SCAN+rVV10": 3.42, "HSE06-D3(BJ)": 3.63, "rev-vdW-DF2": 2.64, "RPBE": 0.66}, "agreement": "The 3 methods with dispersion agree on the sign, and span 0.99 eV, or 29% of r²SCAN+rVV10's value. RPBE, without dispersion, has the same sign as r²SCAN+rVV10."}, {"quantity": "energy for the atom to leave as its plain halide", "definition": "[the starting surface] → [the surface without its Cu atom and 2 Cl] + CuCl₂", "eV": {"r²SCAN+rVV10": 3.57, "HSE06-D3(BJ)": 3.71, "rev-vdW-DF2": 2.79, "RPBE": 1.26}, "agreement": "The 3 methods with dispersion agree on the sign, and span 0.92 eV, or 26% of r²SCAN+rVV10's value. RPBE, without dispersion, has the same sign as r²SCAN+rVV10."}, {"quantity": "energy of the whole removal from this site", "definition": "[the starting surface] + iPrOH → [the surface without its Cu atom and 2 Cl] + CuCl(OiPr) + HCl", "eV": {"r²SCAN+rVV10": 4.04, "HSE06-D3(BJ)": 4.31, "rev-vdW-DF2": 3.23, "RPBE": 1.79}, "agreement": "The 3 methods with dispersion agree on the sign, and span 1.08 eV, or 27% of r²SCAN+rVV10's value. RPBE, without dispersion, has the same sign as r²SCAN+rVV10."}, {"quantity": "energy of the whole removal from the bulk crystal", "definition": "[one Cu atom's share of the bulk crystal] + iPrOH → CuCl(OiPr) + HCl", "eV": {"r²SCAN+rVV10": 2.49, "HSE06-D3(BJ)": 2.72, "rev-vdW-DF2": 2.01, "RPBE": 1.07}, "agreement": "The 3 methods with dispersion agree on the sign, and span 0.71 eV, or 29% of r²SCAN+rVV10's value. RPBE, without dispersion, has the same sign as r²SCAN+rVV10."}], "notes": ["In 4 of the slabs the program warned of a lower magnetic state than the order that is kept.", "In RPBE and rev-vdW-DF2 a slab has next to no gap where r²SCAN+rVV10 gives it one, so those values are less sure.", "HSE06-D3(BJ)'s values are less sure, since the program warned of the surface without its Cu atom and 2 Cl (lower energy magnetic state).", "rev-vdW-DF2's values are less sure, since the program warned of the starting surface, the surface with 1 OiPr on its Cu atom and 1 Cl fewer, the surface without its Cu atom and 2 Cl and CuCl₂ (lower energy magnetic state, fractionally occupied shell).", "RPBE's values are less sure, since the program warned of the starting surface, the surface with 1 OiPr on its Cu atom and 1 Cl fewer, the surface without its Cu atom and 2 Cl and CuCl₂ (lower energy magnetic state, changed orbitals)."], "states": {"about": "All of these are r²SCAN+rVV10's, unless a key names another method. An atom's number is its place in the cell, and a bonded neighbour is any atom within about 1.3 times the sum of the covalent radii. Atoms' moments are Hirshfeld's. A slab's gap and edges are those of the whole thin slab at its k-points, surface states and underside included, so they aren't the material's own. Where a molecule has no bound empty level, its LUMO is a state of its box. The dipole is the whole cell's, and is positive where its positive end is on top. Numbers differ from state to state. Positions are those of the reacting atom, its ligands and their bonded neighbours, or of the atoms around a vacancy, with the vacuum along +z.", "each": [{"state": "the starting surface", "formula": "Cu₃₀Cl₆₀", "bonded_neighbours_Å": {"Cu22": "Cl46 2.28, Cl54 2.28, Cl73 2.28, Cl81 2.28"}, "bonds_that_tie_it_to_the_surface_Å": {"Cu22": [2.28, 2.28, 2.28, 2.28]}, "bader_charges_e": {"Cu22": 1.01}, "moments_muB": {"cell": 30.0, "Cu22": 0.58, "sizes on the other Cu": "0.58 to 0.58"}, "gap_eV": {"r²SCAN+rVV10": 0.87, "HSE06-D3(BJ)": 2.53}, "band_edges_from_the_vacuum_eV": {"r²SCAN+rVV10": {"highest_filled": -7.12, "lowest_empty": -6.25}, "HSE06-D3(BJ)": {"highest_filled": -7.99, "lowest_empty": -5.46}}, "dipole_e_Å": 0.0, "positions_Å": "Cu22 5.84 7.99 13.11; Cl46 7.50 8.77 11.75; Cl54 5.40 6.21 11.75; Cl73 6.27 9.77 14.47; Cl81 4.18 7.21 14.47"}, {"state": "the surface with 1 OiPr on its Cu atom and 1 Cl fewer", "formula": "Cu₃₀C₃H₇OCl₅₉", "other_starts_relaxed_by_dft_lie_higher_by_eV": [0.0, 0.0], "bonded_neighbours_Å": {"Cu22": "O90 1.96, Cl54 2.28, Cl73 2.29, Cl46 2.35"}, "bonds_that_tie_it_to_the_surface_Å": {"Cu22": [2.28, 2.29, 2.35]}, "ligands'_bonds_to_metal_atoms_Å": ["OiPr: O90–Cu22 1.96, O90–Cu25 1.95"], "rise_from_its_starting_place_Å": 0.24, "bader_charges_e": {"Cu22": 1.06, "O90": -1.08, "sum over the ligands": -0.49}, "moments_muB": {"cell": 30.0, "Cu22": 0.6, "O90": 0.21, "sizes on the other Cu": "0.57 to 0.60"}, "gap_eV": {"r²SCAN+rVV10": 0.8, "HSE06-D3(BJ)": 2.5}, "band_edges_from_the_vacuum_eV": {"r²SCAN+rVV10": {"highest_filled": -6.72, "lowest_empty": -5.92}, "HSE06-D3(BJ)": {"highest_filled": -7.65, "lowest_empty": -5.15}}, "dipole_e_Å": 0.33, "positions_Å": "Cu22 5.77 7.89 13.35; Cu25 3.81 5.52 13.28; Cl46 7.40 8.75 11.89; Cl54 5.42 6.21 11.84; Cl73 6.21 9.76 14.59; O90 4.30 7.08 14.35; C91 4.19 6.97 15.80; C92 3.55 8.22 16.39; C93 5.51 6.68 16.50; H94 3.52 6.13 15.98; H95 4.17 9.10 16.22; H96 2.56 8.39 15.96; H97 3.43 8.08 17.46; H98 5.96 5.76 16.14; H99 5.32 6.57 17.56; H100 6.21 7.50 16.37"}, {"state": "iPrOH", "formula": "C₃H₈O", "bonded_neighbours_Å": {"H1": "O2 0.96"}, "bader_charges_e": {"H1": 0.55, "O2": -1.11}}, {"state": "HCl", "formula": "HCl", "bonded_neighbours_Å": {"H1": "Cl2 1.28"}, "bader_charges_e": {"H1": 0.29, "Cl2": -0.29}}, {"state": "the surface without its Cu atom and 2 Cl", "formula": "Cu₂₉Cl₅₈", "other_starts_relaxed_by_dft_lie_higher_by_eV": [0.18, 0.59], "bonded_neighbours_Å": {"Cl53": "Cu24 2.13, Cu10 2.65", "Cl45": "Cu18 2.13, Cu6 2.65", "Cu24": "Cl53 2.13, Cl84 2.23, Cl61 2.26, Cl81 2.55", "Cu18": "Cl45 2.13, Cl69 2.23, Cl39 2.26, Cl70 2.55", "Cu10": "Cl54 2.27, Cl51 2.28, Cl62 2.29, Cl59 2.32, Cl53 2.65", "Cu6": "Cl54 2.27, Cl51 2.28, Cl46 2.29, Cl43 2.32, Cl45 2.65"}, "moments_muB": {"cell": 29.0, "sizes on the other Cu": "0.57 to 0.59"}, "gap_eV": {"r²SCAN+rVV10": 0.5, "HSE06-D3(BJ)": 2.05}, "dipole_e_Å": 0.07, "positions_Å": "Cu6 9.26 7.32 13.03; Cu10 7.19 4.78 13.03; Cu18 7.91 10.75 12.78; Cu24 3.55 5.42 12.78; Cl45 7.45 8.87 11.88; Cl53 5.30 6.25 11.88"}, {"state": "CuCl(OiPr)", "formula": "CuC₃H₇OCl", "bonded_neighbours_Å": {"Cu1": "O3 1.74, Cl2 2.03"}, "bader_charges_e": {"Cu1": 0.86, "Cl2": -0.54, "O3": -0.98}, "moments_muB": {"molecule": 1.0, "Cu1": 0.42, "O3": 0.35, "Cl2": 0.14}, "homo_lumo_gap_eV": {"r²SCAN+rVV10": 0.93, "HSE06-D3(BJ)": 2.66}, "positions_Å": "Cu1 7.89 7.14 8.23; Cl2 8.82 6.69 6.49; O3 7.02 7.54 9.69; C4 7.57 7.65 10.98; C5 9.00 7.17 11.06; C6 7.41 9.10 11.43; H7 6.93 7.02 11.63; H8 9.64 7.79 10.43; H9 9.38 7.22 12.08; H10 9.09 6.13 10.71; H11 6.37 9.41 11.36; H12 7.74 9.20 12.46; H13 8.02 9.75 10.80"}, {"state": "CuCl₂", "formula": "CuCl₂", "bonded_neighbours_Å": {"Cu1": "Cl2 2.03, Cl3 2.03"}, "bader_charges_e": {"Cu1": 0.87, "Cl3": -0.43}, "moments_muB": {"molecule": 1.0, "Cu1": 0.49, "Cl2": 0.26, "Cl3": 0.26}}]}, "run_times": ["r²SCAN+rVV10 relaxation in our DFT code, with the learned potential PET-MAD choosing the steps, 11 runs (87 to 100 atoms): 189 to 699 s each on 16 vCPUs (AMD EPYC).", "r²SCAN+rVV10 single point in our DFT code, with a search for lower electronic states, 11 runs (87 to 100 atoms): 120 to 331 s each on 16 vCPUs (AMD EPYC, Intel Xeon, Intel Xeon 6975P-C).", "search for low forms with the learned potential PET-MAD and D3(BJ), 5 runs (87 to 100 atoms): 1,104 to 1,837 s each on 16 vCPUs (AMD EPYC).", "search for low forms with the learned potential PET-MAD and D3(BJ) (90 atoms): 885 s on 32 vCPUs (Intel Xeon).", "rev-vdW-DF2 single point in our DFT code, with a search for lower electronic states, 4 runs (87 to 100 atoms): 92 to 274 s each on 16 vCPUs (AMD EPYC, AMD EPYC 9755).", "RPBE single point in our DFT code, with a search for lower electronic states, 4 runs (87 to 100 atoms): 75 to 220 s each on 16 vCPUs (AMD EPYC, Intel Xeon 6975P-C).", "HSE06-D3(BJ) single point in our DFT code, with a search for lower electronic states, 3 runs (87 to 90 atoms): 19 to 24 s each on one H200.", "anneals by molecular dynamics, and relaxations with a learned potential, and not DFT, 3 runs (87 to 100 atoms): 57 to 106 s each on one shared H100.", "HSE06-D3(BJ) single point in our DFT code, with a search for lower electronic states (100 atoms): 1,996 s on 16 vCPUs (Intel Xeon Platinum 8124M).", "search for a molecule's low forms with the learned potential OrbMol-v2, 4 runs (2 to 13 atoms): 9 to 36 s each on 8 vCPUs (AMD EPYC, Intel Xeon).", "r²SCAN+rVV10 relaxation of a molecule in our DFT code, with the learned potential OrbMol-v2 choosing the steps, 4 runs (2 to 13 atoms): 13 to 192 s each on 16 vCPUs (AMD EPYC, Intel Xeon).", "r²SCAN+rVV10 single point of a molecule in our DFT code, with a search for lower electronic states, 3 runs (2 to 12 atoms): 37 to 78 s each on 8 vCPUs (AMD EPYC).", "rev-vdW-DF2 single point of a molecule in our DFT code, with a search for lower electronic states, 3 runs (2 to 12 atoms): 21 to 66 s each on 8 vCPUs (AMD EPYC).", "RPBE single point of a molecule in our DFT code, with a search for lower electronic states, 3 runs (2 to 12 atoms): 9 to 74 s each on 8 vCPUs (AMD EPYC).", "HSE06-D3(BJ) single point of a molecule in our DFT code, with a search for lower electronic states, 2 runs (2 to 12 atoms): 17 to 32 s each on 8 vCPUs (AMD EPYC).", "a run of our DFT code that needed more memory (12 atoms): 41 s on 8 vCPUs (AMD EPYC).", "ωB97M-V single point of a molecule in our DFT code, with a search for lower electronic states, 2 runs (3 to 12 atoms): 16 to 19 s each on one H200.", "ωB97M-V single point of a molecule in our DFT code, with a search for lower electronic states (2 atoms): 60 s on 8 vCPUs (AMD EPYC).", "r²SCAN+rVV10 single point of a molecule in our DFT code, with a search for lower electronic states (13 atoms): 107 s on 16 vCPUs (AMD EPYC 9755).", "rev-vdW-DF2 single point of a molecule in our DFT code, with a search for lower electronic states (13 atoms): 64 s on 16 vCPUs (Intel Xeon 6975P-C).", "RPBE single point of a molecule in our DFT code, with a search for lower electronic states (13 atoms): 26 s on 16 vCPUs (AMD EPYC).", "HSE06-D3(BJ) single point of a molecule in our DFT code, with a search for lower electronic states (13 atoms): 76 s on 16 vCPUs (Intel Xeon 6975P-C).", "ωB97M-V single point of a molecule in our DFT code, with a search for lower electronic states (13 atoms): 305 s on 16 vCPUs (Intel Xeon 6975P-C).", "HSE06-D3(BJ) single point of a molecule in our DFT code, with a search for lower electronic states (3 atoms): 17 s on one H200.", "r²SCAN+rVV10 single point of the bulk crystal in our DFT code, with a search for lower electronic states (3 atoms): 8 s on 16 vCPUs (AMD EPYC).", "rev-vdW-DF2 single point of the bulk crystal in our DFT code, with a search for lower electronic states (3 atoms): 7 s on 16 vCPUs (AMD EPYC).", "RPBE single point of the bulk crystal in our DFT code, with a search for lower electronic states (3 atoms): 7 s on 16 vCPUs (AMD EPYC).", "HSE06-D3(BJ) single point of the bulk crystal in our DFT code, with a search for lower electronic states (3 atoms): 12 s on one H100."]}